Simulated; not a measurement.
{"formula": "TiPdCuAu", "space_group": "I-4m2", "property": "orbital make-up of the electronic states", "method": {"name": "r²SCAN, with Löwdin's projections of the states", "program": "our DFT code", "known_error": "In our tests on 61 crystals, our DFT code and VASP agreed within 0.05 eV on a centre and 1 point on a share nine times in ten, but another choice of orbitals often changes a share by 10 to 60% of itself, and typically moves a centre by 0.1 eV, or by 0.3 for an early metal's d and 0.7 for a metal's p."}, "notes": ["Our DFT code projects the states on free atoms' orbitals, made orthogonal by Löwdin's method, and our own script averages over energy, so counts and shares are approximate.", "A shell's centre is the mean energy of the middle 80% of its filled states, over all its element's atoms, and its marks are the means around their 10% and 90% points. Its count includes its share of the bonds, so a formally empty shell has one too.", "Energies are from the Fermi level, and states are counted down to −12 eV, or −17 for Ti 3d. A shell may have gaps between its marks, so its centre is a mean and needn't be a level. Weight in a distant band can pull a mark far out, and the centre too.", "Densities of states are of both spins, and are converged to about 5%, except beside narrow peaks and in dips. Those at the Fermi level are averaged over about 0.1 eV, so beside a steep edge they take in its tail.", "The rest of the states lies in shells that aren't named, such as most elements' outer s, or in no orbital, as between the atoms. Most metals' empty p shells aren't projected on, so their neighbours' counts and shares take in part of that weight.", "These states are calculated without spin–orbit coupling, which would split Au 5d.", "The remaining notes are on the crystal's structure and ground state.", "r²SCAN can give a metal moments that are too large, or that the real one lacks, and can choose the wrong order."], "caution": "The crystal's structure or ground state is in some doubt; see the notes after the results.", "structure": {"cell": {"a": 3.797, "c": 8.218}, "sites": [["Ti", "2a", 0, 0, 0], ["Pd", "2b", 0, 0, 0.5], ["Cu", "2c", 0, 0.5, 0.25], ["Au", "2d", 0, 0.5, 0.75]], "relaxed_in": "r²SCAN", "starting_structure": "a calculated one from the Alexandria database"}, "values": {"filled_shells": {"Ti 3d": {"electrons_per_atom": 2.8, "centre_eV": -2.37, "lower_mark_eV": -5.9, "upper_mark_eV": -0.2}, "Pd 4d": {"electrons_per_atom": 9.3, "centre_eV": -3.67, "lower_mark_eV": -5.9, "upper_mark_eV": -2.0}, "Cu 3d": {"electrons_per_atom": 9.7, "centre_eV": -3.06, "lower_mark_eV": -4.6, "upper_mark_eV": -2.1}, "Au 5d": {"electrons_per_atom": 9.6, "centre_eV": -5.47, "lower_mark_eV": -6.4, "upper_mark_eV": -3.0}}, "states_at_the_fermi_level_per_eV_per_atom": 0.5, "mean_states_per_eV_per_atom_in_ranges_from_the_fermi_level": {"−1.5 to 0 eV": 0.41, "−0.3 to 0 eV": 0.68, "0 to 0.3 eV": 0.47, "0 to 1.5 eV": 1.01}, "shares_at_the_fermi_level_percent": {"Ti 3d": 52, "Pd 4d": 9, "Cu 3d": 6, "Au 5d": 4, "the rest": 29}, "states_at_the_fermi_level_per_eV_per_atom_of_its_element": {"Ti 3d": 1.03, "Pd 4d": 0.18, "Cu 3d": 0.12, "Au 5d": 0.085}}, "ground_state": {"method": "r²SCAN", "program": "our DFT code", "energy_above_hull_meV_per_atom": 84, "magnetic_order": "ferromagnetic", "kind_of_order_is_decided_in_this_method": false}, "notes_on_the_results": {"notes": ["Within 1.5 eV of the Fermi level the density of states, per eV and atom and averaged over about 0.1 eV, is highest (1.72) at +0.85 eV. It stays above half of that from +0.53 to +1.43 eV. Within 1.5 eV of the Fermi level it is lowest (0.27) at −0.85 eV.", "The remaining notes are on the crystal's structure and ground state.", "The magnetic order is undecided, since the lowest states are too close to rank with confidence."]}, "run_times": {"this_property": ["Our DFT code, r²SCAN single point with density of states (4 atoms, 10×10×10 k-mesh, 19×19×19 k-mesh for the density of states, spin-polarised): 36 s on 16 vCPUs (AMD EPYC)."]}}